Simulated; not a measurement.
{"formula": "Pb3FeF9·H2O", "space_group": "P-1", "property": "Bader charges", "method": {"name": "r²SCAN+U (U = 2.5 eV on Fe), with Bader's analysis of the density", "program": "our DFT code", "known_error": "In our tests on over 100 crystals, our DFT code's and VASP's mean charges of an element differed by 0.01 e in the median, and by about 0.3 e at most, in perchlorates, where our DFT code's match a calculation with all the electrons."}, "notes": ["A Bader charge is not an oxidation state: in a salt it's usually smaller, and in an alloy it also counts how the atoms share the space.", "Our own script averages the atoms' charges, and gives any maximum of the density on a bond between two like atoms of a non-metal or metalloid to those atoms.", "The values leave out spin–orbit coupling.", "The remaining notes are on the crystal's structure and ground state.", "In our tests on five chlorides and bromides, the gap in r²SCAN with a U was up to 1.5 eV too narrow. We have tested no fluoride, whose gap may be several eV too narrow.", "r²SCAN+U can choose the wrong magnetic order, or give one to a crystal that really has none."], "structure": {"cell": {"a": 5.738, "b": 5.906, "c": 12.831, "alpha": 98.15, "beta": 95.46, "gamma": 90.72}, "sites": [["Pb", "2i", 0.1959, 0.3894, 0.1385], ["Pb", "2i", 0.2103, 0.9913, 0.3865], ["Pb", "2i", 0.2984, 0.5488, 0.6166], ["Fe", "2i", 0.2895, 0.1123, 0.8115], ["O", "2i", 0.164, 0.7267, 0.0136], ["H", "2i", 0.1226, 0.8491, 0.0678], ["H", "2i", 0.3256, 0.7588, 1.0017], ["F", "2i", -0.0126, 0.7415, 0.4928], ["F", "2i", 0.0181, 0.0199, 0.1712], ["F", "2i", 0.1046, 0.3741, 0.7746], ["F", "2i", 0.2694, 0.3616, 0.3287], ["F", "2i", 0.2312, 0.9837, 0.6604], ["F", "2i", 0.353, 0.2338, 0.9567], ["F", "2i", 0.4427, 0.7315, 0.2302], ["F", "2i", 0.4378, 0.8292, 0.828], ["F", "2i", 0.4937, 0.7466, 0.491]], "relaxed_in": "r²SCAN+U (U = 2.5 eV on Fe)", "starting_structure": "a measured one from the Crystallography Open Database"}, "values": {"mean_charges_e": {"Pb": 1.63, "Fe": 2.13, "O": -1.24, "H": 0.64, "F": -0.78}, "mean_basin_volumes_Å3": {"Pb": 20.4, "Fe": 7.2, "O": 16.4, "H": 1.8, "F": 14.0}}, "ground_state": {"method": "r²SCAN+U", "program": "our DFT code", "energy_above_hull_meV_per_atom": 0, "magnetic_order": "antiferromagnetic"}, "run_times": {"this_property": ["Our DFT code, r²SCAN+U single point with Bader charges (64 atoms, 60 k-points, spin-polarised): 4.1 min on 16 vCPUs (AMD EPYC)."]}}